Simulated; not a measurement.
{"formula": "AlRuF6", "space_group": "R-3", "property": "effective masses", "method": {"name": "r²SCAN without spin–orbit coupling or phonons, as the bare bands' conductivity masses, averaged over each edge's carriers at 300 K", "program": "The DFT code and BoltzTraP2 26.3.1"}, "notes": ["A carrier's mass is the harmonic mean over directions.", "The distance to the next band is the least at one k-point, among the states within 0.1 eV of the edge.", "A density-of-states mass is that of one band with both spins which would hold as many carriers.", "The moments are held in their order, which a real crystal may have lost at 300 K. Another order, even of nearly the same energy, can halve or double a heavy mass.", "Values are capped at 50 mₑ. A heavier mass is only rough, and the interpolation's noise can make it far too light.", "Coordinates of k are in the reciprocal axes of the conventional cell.", "The remaining notes are on the crystal's structure and ground state.", "r²SCAN can choose the wrong magnetic order, or give one to a crystal that really has none."], "caution": "Some of these results are doubtful; see the notes after them.", "structure": {"cell": {"a": 4.91, "c": 13.132}, "sites": [["Al", "3a", 0, 0, 0], ["Ru", "3b", 0, 0, 0.5], ["F", "18f", 0.0201, 0.3787, 0.7456]], "relaxed_in": "r²SCAN", "starting_structure": "a calculated one from the Alexandria database"}, "values": {"electron_mass_mₑ": "over 50", "electron_masses_by_direction_mₑ": {"in the ab plane": "over 50", "along c": "over 50"}, "electron_density_of_states_mass_mₑ": 36, "effective_density_of_conduction_states_at_300_K_per_cm3": 5.4e+21, "conduction_bottom_at": "Γ", "distance_to_the_next_conduction_band_of_its_spin_eV": 1.61, "distance_to_the_conduction_bottom_of_the_other_spin_eV": 1.32, "hole_mass_mₑ": 28, "hole_masses_by_direction_mₑ": {"in the ab plane": 27, "along c": 31}, "hole_density_of_states_mass_mₑ": 25, "effective_density_of_valence_states_at_300_K_per_cm3": 3.1e+21, "valence_top_at": "zone-boundary point k = (0, 0, 1.5)", "distance_to_the_next_valence_band_of_its_spin_eV": 0.0, "distance_to_the_valence_top_of_the_other_spin_eV": 0.41}, "ground_state": {"method": "r²SCAN", "program": "dft", "energy_above_hull_meV_per_atom": 43, "magnetic_order": "ferromagnetic", "kind_of_order_is_decided_in_this_method": false}, "notes_on_the_results": {"notes": ["Electrons, whose edge lies at Γ: 200 mₑ in the ab plane and 60 along c, with a harmonic mean of 110. Their density-of-states mass, that of one band with both spins which would hold as many carriers as all their valleys do, is 35.7 mₑ. At the edge's own wavevector, the next band of its spin lies 2.01 eV higher. Among the states within 0.1 eV of the edge, that vertical distance falls to about 1.61 eV. The other spin's edge lies about 1.32 eV higher.", "Two bands of one spin meet at the valence top, to within 5 meV.", "HSE06 puts the conduction bottom at zone-boundary point k = (0.5, 0, 0.5), so the electrons' masses may differ from these.", "The gap of these bands, 0.90 eV, is well under HSE06's, 2.83, so their edges may be other states than the real ones, or have other shapes.", "The remaining notes are on the crystal's structure and ground state.", "The magnetic order is undecided, since the lowest states are too close to rank with confidence.", "Without a U, the gap in r²SCAN of a compound with moments on an open d shell can be several times too narrow.", "The ground state leaves out spin–orbit coupling, which is strong on Ru, and can change or remove the moments, and with them the order and any gap."], "on_the_method": {"known_error": "We have no test on magnets or on bands as narrow as its electrons' and holes', whose masses depend strongly on the functional, and whose real carriers often hop as small polarons."}}, "run_times": {"this_property": ["r²SCAN single point with band energies, 4 runs (8 atoms, 8×8×8 k-mesh, spin-polarised): from 8 s (bands at 125 k-points) to 15 s (bands at 320 k-points) on 16 vCPUs (AMD EPYC), summing to 47 s.", "r²SCAN single point with band energies (8 atoms, 8×8×8 k-mesh, bands at 1 k-point, spin-polarised): 14 s on 4 vCPUs (AMD EPYC).", "BoltzTraP2, band interpolation and Boltzmann transport (8 atoms, 5 bands, 139 irreducible k-points): 11 s on 4 vCPUs (Intel Xeon).", "Together these used 14 vCPU-minutes."]}}